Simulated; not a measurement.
{"formula": "Y2ScN3", "space_group": "Immm", "property": "infrared spectrum", "method": {"name": "r²SCAN, from the harmonic vibrations at Γ and the Born charges", "program": "dft", "known_error": "In our tests of r²SCAN on 200 measured infrared and Raman lines of 41 crystals, half of the frequencies were within 1.6% and nine in ten within 7%, soft ones worst, but no intensity was compared with a measurement."}, "notes": ["By symmetry, the optical modes are 2Ag + 2B2g + 2B3g, seen in Raman spectra alone; and 3B1u + 3B2u + 3B3u, seen in infrared spectra alone.", "Only a few kinds of bond are examined in naming a mode's motion, so it may also stretch others.", "The lines are at their harmonic, transverse frequencies, and a negative one is imaginary. Stability away from Γ wasn't calculated. Intensities are areas, averaged over directions and for a mole of the formula as it's written. A relative one has the largest as 100, and is null where symmetry forbids the line. Brackets give the direction of the field that is absorbed. Only the main shares of the kinetic energy are given."], "caution": "Some of these results are doubtful; see the notes after them.", "structure": {"cell": {"a": 3.366, "b": 4.789, "c": 10.121}, "sites": [["Y", "4i", 0, 0, 0.3346], ["Sc", "2a", 0, 0, 0], ["N", "2d", 0.5, 0, 0.5], ["N", "4j", 0.5, 0, 0.1577]], "relaxed_in": "r²SCAN", "starting_structure": "a calculated one from the Alexandria database"}, "values": {"infrared_active_lines": 9, "strongest_line_cm-1": null, "as_calculated_for_the_unstable_structure": {"strongest_line_cm-1": 196, "its_intensity_km_per_mol": 4338, "total_intensity_km_per_mol": 13770, "highest_polar_longitudinal_frequency_cm-1": 599, "lines": [{"frequency_cm-1": -50, "symmetry": "B2u (∥ b)", "relative_intensity": 65, "raman_active": false, "kinetic_energy": "N 64%, Sc 36%", "motion": "stretches Sc–N"}, {"frequency_cm-1": 126, "symmetry": "B3u (∥ a)", "relative_intensity": 65, "raman_active": false, "kinetic_energy": "Sc 52%, N 48%", "motion": "stretches Sc–N"}, {"frequency_cm-1": 167, "symmetry": "B2g", "relative_intensity": null, "raman_active": true, "kinetic_energy": "Y 99%"}, {"frequency_cm-1": 196, "symmetry": "B1u (∥ c)", "relative_intensity": 100, "raman_active": false, "kinetic_energy": "N 84%", "motion": "stretches Y–N"}, {"frequency_cm-1": 200, "symmetry": "B3u (∥ a)", "relative_intensity": 36, "raman_active": false, "kinetic_energy": "N 39%, Y 32%, Sc 28%"}, {"frequency_cm-1": 229, "symmetry": "B3g", "relative_intensity": null, "raman_active": true, "kinetic_energy": "Y 100%"}, {"frequency_cm-1": 257, "symmetry": "B2u (∥ b)", "relative_intensity": 26, "raman_active": false, "kinetic_energy": "Sc 37%, Y 33%, N 30%"}, {"frequency_cm-1": 259, "symmetry": "Ag", "relative_intensity": null, "raman_active": true, "kinetic_energy": "Y 100%"}, {"frequency_cm-1": 313, "symmetry": "B1u (∥ c)", "relative_intensity": 3, "raman_active": false, "kinetic_energy": "Sc 81%, Y 18%"}, {"frequency_cm-1": 336, "symmetry": "B2g", "relative_intensity": null, "raman_active": true, "kinetic_energy": "N 99%", "motion": "stretches Sc–N and Y–N"}, {"frequency_cm-1": 444, "symmetry": "B3u (∥ a)", "relative_intensity": 8, "raman_active": false, "kinetic_energy": "N 97%", "motion": "stretches Y–N"}, {"frequency_cm-1": 450, "symmetry": "B3g", "relative_intensity": null, "raman_active": true, "kinetic_energy": "N 100%", "motion": "stretches Y–N"}, {"frequency_cm-1": 456, "symmetry": "B2u (∥ b)", "relative_intensity": 12, "raman_active": false, "kinetic_energy": "N 90%", "motion": "stretches Y–N"}, {"frequency_cm-1": 501, "symmetry": "Ag", "relative_intensity": null, "raman_active": true, "kinetic_energy": "N 100%"}, {"frequency_cm-1": 537, "symmetry": "B1u (∥ c)", "relative_intensity": 3, "raman_active": false, "kinetic_energy": "N 99%", "motion": "stretches Y–N"}]}}, "ground_state": {"method": "r²SCAN", "program": "dft", "energy_above_hull_meV_per_atom": 59, "magnetic_order": "none"}, "notes_on_the_results": {"notes": ["No line or strength counts as a value, since the structure is unstable.", "The Born charges, as means over directions and each element's atoms, are 4.38 for Y, 4.05 for Sc and −4.27 for N.", "An imaginary frequency means that in r²SCAN the crystal would distort along that vibration. Moving the atoms along the vibration at 50i cm⁻¹ would lower the space group to Imm2.", "The remaining notes are on the crystal's structure and ground state.", "In r²SCAN, a gap as narrow as this crystal's is often half the real one, or less."]}, "run_times": {"this_property": ["r²SCAN DFPT Γ-point phonons, permittivity and Born charges with their ground state (6 atoms, 243 k-points, 1,944-point k-mesh for the density and further k-points of its own for the field's response): 32 s on 16 vCPUs (AMD EPYC)."]}}